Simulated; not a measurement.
{"step": "NiCp(NO)* → Ni(cyclo[CCHCHCHCH])(NO)* + H*", "covered_by": "Si*, 14 in the cell, or 13.4 a nm²", "abbreviations": {"Cp": "cyclopentadienyl, C5H5"}, "face": "δ-Ni₂Si(100)", "about": "Part of a network of reactions for the thermal atomic layer deposition of Ni2Si on itself. The slab was cut from the crystal at rev-vdW-DF2's lattice (a = 5.016, b = 3.715, c = 7.040 Å), and is 6.9 Å thick, with its lowest 44% of atoms held and Ni outermost. In rev-vdW-DF2 it had the lowest surface energy, by only 1 to 3%, of 57 endings of 9 low-index faces that aren't polar, each in its smallest cell, at chemical potentials midway between those of the film's equilibria with its two neighbouring solids. In rev-vdW-DF2's tests of this slab with Cl, CO and an adatom, a finer k-mesh than the energies' moved an energy of adsorption by up to 0.007 eV (0.5%), a wider cell (where the site was the same) by 0.009 eV (0.7%), and more held layers by 0.07 eV (5.0%), where the percentages are of those energies' mean size. The film is taken to be this form of the crystal, though it may grow in another, or be amorphous.", "method": "Plane-wave PAW DFT in our DFT code. rev-vdW-DF2 made the structures and vibrations, from starts that learned potentials proposed, and r²SCAN+rVV10, optB88-vdW and RPBE are single points on those structures. optB88-vdW is close kin to rev-vdW-DF2, so their agreement shows little. RPBE has no dispersion, so it binds large fragments too weakly, to the slab and to each other. A star marks what is adsorbed. Energies are electronic, with no zero-point energy unless they say so. PET-MAD ran with D3 dispersion. The slab is Ni48Si24, with its lowest 32 atoms held, in a cell of 1.05 nm² by 27.5 Å, with a dipole correction. Its k-mesh is 2×2 shifted for structures and 3×3 for energies, which are extrapolated from a Gaussian smearing of 0.2 eV. Each energy had a search for lower electronic states. rev-vdW-DF2's also tested for a magnet, and the other methods have spin only where it found one. In a bond or a structure the slab's atoms are marked (s) and the layer's (l), and z is from the slab's highest atom under the layer alone. Atoms count as bonded within 1.22 times the sum of their covalent radii plus 0.1 Å, and hollows of different stacking aren't told apart. Wavenumbers are with the slab held still, so by the reduced mass the stretch of a bond to one of its atoms is too low, by up to about half where that atom is much the lighter. The layer is held still too, so the stretch of a heavy atom's bond to one of its light atoms can be several times too low. The layer serves as the surface. Its atoms stay near their places in the lowest arrangement found in which all touch the slab, and none of the slab's moves by over about 1.8 Å. Each energy is taken against that layer alone. Whatever the equation names is added to the whole layer. Whether such a layer would form, or last at a process's temperature, isn't tested here. Each reactant and product is at its lowest found, in a cell of its own with the whole layer.", "the_layer_alone_in_rev-vdW-DF2": {"copies_by_their_bonds": {"Si to 2 Ni": 4, "Si to 3 Ni and 2 Si": 4, "Si to 2 Ni and 1 Si": 2, "Si to 3 Ni and 1 Si": 2, "Si to 1 Ni": 2}, "contacts_of_bonding_length_between_copies": {"Si–Si": 18}}, "search": "The learned potential PET-MAD began 18 scans and 40 guesses with the bonds half made, and refined the lowest. DFT tried 2 of its lowest paths, and a lower one may exist. Moves between sites are taken to be faster than the step.", "known_errors": ["Against 15 barriers of small molecules on Ru, Rh, Ir and NiAl, derived from measurements (three are those of functionals that match molecular beams, one of them RPBE), the mean absolute error was 0.41 eV (46% of the mean size) in rev-vdW-DF2, 0.50 (55%) in r²SCAN+rVV10, 0.35 (39%) in optB88-vdW and 0.16 (18%) in RPBE. On average rev-vdW-DF2 put the 7 from the gas 0.56 eV (77%) too low, the 5 splittings on the surface 0.29 eV (31%) too low and the 3 recombinations 0.28 eV (22%) too high. In rev-vdW-DF2, 29 differences between them of over 0.2 eV (0.87 on average) were 58% off, and 86% had the right sign. So rev-vdW-DF2 missed our pass mark (0.2 eV and 25%, with differences under 50% off and 85% right in sign). RPBE met it. Trends between faces are barely tested. No measured case had a halogen, a precursor or a large ligand, or was on Mo or a silicide.", "In all 26 whole reactions that were checked against tabulated enthalpies (of metal halides, carbonyls and RuO₄), all four methods put the way from the gaseous precursor to the film too far uphill, by a mean 1.6 to 1.9 eV a molecule (47% to 57% of the mean size). Their spread doesn't show this error, and how it's shared among the steps is unknown.", "That check is of clean faces. Among spectators only two values were checked, water's binding among O on Ru and CO's barrier to burning among O on Rh (with 0.44 of a layer, against the measured 0.5), and the mean absolute error was 0.18 eV (20% of the mean size) in rev-vdW-DF2, 0.33 (37%) in r²SCAN+rVV10, 0.18 (21%) in optB88-vdW and 0.27 (30%) in RPBE. These are too few for a pass.", "A lower arrangement may exist. A fragment that is no step's reactant has seldom had such a start.", "Of 161 random states and tops on covered faces, a search twice as long from another seed found one lower by over 0.1 eV for 29 (18%), by 1.12 eV at most, and only a higher one for 25. It found one for 1 of the 2 that had none.", "In 14 random cases with no spin in the narrower cells, VASP's r²SCAN+rVV10 gave the saddles' heights over their two ends within 0.008 eV of this program's on average (1.0% of their mean size), and 0.04 eV at worst."], "outcome": "The top is a saddle that was converged on DFT's forces, with a negative curvature along its mode. DFT relaxations from its two sides gave the structures before and after it. Those could stop at 0.05 eV/Å, so either may be a shelf and no true minimum.", "top_above_the_reactants_eV": {"covered": {"rev-vdW-DF2": 1.79, "r²SCAN+rVV10": 1.89, "optB88-vdW": 1.83, "RPBE": 1.88, "range": "0.10 eV, 5% of their mean size (0.10 eV without RPBE)"}, "clean": {"rev-vdW-DF2": 1.07, "r²SCAN+rVV10": 1.05, "optB88-vdW": 1.21, "RPBE": 1.22}}, "top_above_the_free_molecule_eV": {"covered": {"rev-vdW-DF2": -1.0, "r²SCAN+rVV10": -1.39, "optB88-vdW": -1.13, "RPBE": 0.66, "range": "2.05 eV, 196% of their mean size (0.39 eV without RPBE)", "signs": "differ, but only by RPBE's"}, "clean": {"rev-vdW-DF2": -1.87, "r²SCAN+rVV10": -2.22, "optB88-vdW": -1.66, "RPBE": -0.12}}, "rise_of_the_top_from_the_clean_face_eV": {"rev-vdW-DF2": 0.87, "r²SCAN+rVV10": 0.83, "optB88-vdW": 0.53, "RPBE": 0.78, "range": "0.34 eV, 45% of their mean size (0.34 eV without RPBE)", "signs": "agree"}, "rates": {"about": "By transition-state theory, at kT/h over the highest in free energy of the top and the two sides, with no tunnelling, diffusion or count of equivalent paths. Where two fragments meet, a constant is per site, and is to be multiplied by both coverages. The adsorbate's atoms vibrate harmonically on a rigid slab, with imaginary modes and those under 50 cm⁻¹ raised to that, which understates the entropy of what is loosely bound. They leave out the layer's own vibrations and the entropy of its arrangements. The products apart have no energy here, so no rise to them is counted.", "°C": [200, 300, 400], "forward": {"rev-vdW-DF2_zero_point_change_to_the_top_eV": -0.2, "rev-vdW-DF2_prefactor_over_the_top_at_300_°C_per_s": "1.4e+12", "log10_rate_constant_per_s": {"rev-vdW-DF2": [-4.8, -1.8, 0.3], "r²SCAN+rVV10": [-5.9, -2.7, -0.4], "optB88-vdW": [-5.2, -2.1, 0.0], "RPBE": [-5.8, -2.6, -0.4], "range": [1.1, 0.9, 0.7], "range_without_RPBE": [1.1, 0.9, 0.7]}}, "from_the_gas": {"about": "Of an ideal gas that is trapped at every collision, and then either leaves or takes this step, on 15 sites a nm².", "collisions_per_site_and_s_at_10_Pa": [6500.0, 5900.0, 5500.0], "log10_chance_per_collision": {"rev-vdW-DF2": [0.0, 0.0, 0.0], "r²SCAN+rVV10": [0.0, 0.0, 0.0], "optB88-vdW": [0.0, 0.0, 0.0], "RPBE": [-11.2, -10.2, -9.4], "range": [11.2, 10.2, 9.4], "range_without_RPBE": [0.0, 0.0, 0.0]}}}, "in_rev-vdW-DF2": {"apart": {"NiCp(NO)*": "Ni to 2 Si; N to 2 Si; O to 1 Si", "H*": "H to 1 Si"}, "along_the_path": {"before": {"eV_against_the_top_on_the_structures_mesh": -1.79, "parting_C8–H9_Å": 1.09, "bonded": "Ni to 2 Si; N to 2 Si; O to 1 Si"}, "top": {"eV_against_the_top_on_the_structures_mesh": 0.0, "parting_C8–H9_Å": 1.71, "bonded": "Ni to 2 Si; C to 1 Si; H to 1 Si; N to 2 Si; O to 1 Si"}, "after": {"eV_against_the_top_on_the_structures_mesh": -0.54, "parting_C8–H9_Å": 3.31, "bonded": "Ni to 2 Si; C to 1 Si; H to 1 Si; N to 2 Si; O to 1 Si"}}, "at_the_top": {"bonds_to_the_slab_Å": {"Ni1–Si(l)": [2.17, 2.45], "C8–Si(l)": [1.98], "H9–Si(l)": [1.65], "N12–Si(l)": [1.83, 1.86], "O13–Si(l)": [1.72]}, "own_bonds_Å": {"Ni1–C2": 2.17, "Ni1–C4": 2.2, "C2–C4": 1.43, "Ni1–C6": 2.13, "C4–C6": 1.42, "Ni1–C8": 2.06, "C6–C8": 1.46, "Ni1–C10": 2.05, "C2–C10": 1.42, "C8–C10": 1.47, "Ni1–N12": 1.91, "N12–O13": 1.46}, "bader_charge_e": -3.03, "bader_charges_e": {"Ni1": 0.24, "C2": -0.09, "C4": -0.09, "C6": -0.11, "C8": -0.66, "C10": -0.13, "N12": -1.21, "O13": -0.97}, "work_function_eV": {"the_layer_alone": 4.92, "with_it": 4.33}, "wavenumbers_cm-1": "701i 70 119 137 163 182 203 227 295 328 369 429 468 558 565 621 682 736 754 780 796 816 820 865 884 952 1003 1025 1045 1094 1135 1261 1314 1387 1389 3099 3119 3132 3148", "structure_Å": "Ni1 0.00 0.00 3.18; C2 -0.36 0.55 5.25; H3 -0.68 -0.10 6.06; C4 0.99 0.90 4.93; H5 1.88 0.54 5.44; C6 0.97 1.79 3.82; H7 1.86 2.21 3.34; C8 -0.40 2.01 3.39; H9 -0.41 3.69 3.09; C10 -1.21 1.21 4.32; H11 -2.29 1.12 4.28; N12 0.96 -1.24 2.08; O13 1.61 -2.37 2.75; Si(l) -0.83 -1.19 1.57; Si(l) -0.79 1.60 1.50; Si(l) -0.11 5.06 2.20; Si(l) 1.80 -0.67 0.57; Si(l) 2.11 -3.61 1.67"}}, "notes": ["NiCp(NO)* is bound differently on the clean face (Ni to 3 Ni and 2 Si; C to 1 Ni (×4); N to 1 Ni), so the two faces' values are of unlike states.", "The two faces' tops are bound in unlike ways, so their difference includes a change of path."], "doubts": ["Some of these results are doubtful; see the notes after them."], "notes_on_the_results": {"doubts": ["In rev-vdW-DF2 1 of 4 starts of NiCp(NO)* didn't stay as they were. The lowest of those became NiCpN* + O*, 1.91 eV below the given state, which may be short-lived.", "NiCp(NO)* on the clean face has a ring that lies on the slab, and holds its Ni by only one carbon, so it's well on the way to splitting.", "H* moves an atom of the slab or the layer by 0.86 Å, so it doesn't simply lie on the face as that was cut.", "The top moves an atom of the slab or the layer by 0.86 Å, so it doesn't simply lie on the face as that was cut."]}, "run_times": ["a search for a fragment's layers with the learned potential PET-MAD (97 atoms): 3,870 s on 16 vCPUs (AMD EPYC).", "anneals by molecular dynamics, and relaxations with a learned potential, and not DFT (86 atoms): 100 s on one shared H100.", "relaxations with a learned potential, and not DFT (86 atoms): 1 s on one shared H100.", "rev-vdW-DF2 relaxation of a slab in our DFT code, 5 runs (86 atoms): 56 to 158 s each on 16 vCPUs (AMD EPYC, Intel Xeon).", "rev-vdW-DF2 single point on a slab in our DFT code, with a search for lower electronic states, 4 runs (86 to 99 atoms): 29 to 450 s each on 16 vCPUs (AMD EPYC, Intel Xeon).", "a search for a fragment's poses with the learned potential PET-MAD (99 atoms): 1,593 s on 16 vCPUs (Intel Xeon).", "a search for a step's saddles with the learned potential PET-MAD (99 atoms): 1,551 s on 16 vCPUs (AMD EPYC).", "rev-vdW-DF2 search for a saddle and its ends in our DFT code, with the learned potential PET-MAD choosing the steps (99 atoms): 2,522 s on 16 vCPUs (Intel Xeon).", "r²SCAN+rVV10 single point on a slab in our DFT code, with a search for lower electronic states, 2 runs (86 to 99 atoms): 184 to 289 s each on 16 vCPUs (AMD EPYC).", "optB88-vdW single point on a slab in our DFT code, with a search for lower electronic states, 2 runs (86 to 99 atoms): 109 to 142 s each on 16 vCPUs (AMD EPYC, Intel Xeon).", "RPBE single point on a slab in our DFT code, with a search for lower electronic states, 2 runs (86 to 99 atoms): 48 to 68 s each on 16 vCPUs (AMD EPYC, Intel Xeon).", "rev-vdW-DF2 force constants of an adsorbate by finite differences in our DFT code, 3 runs (99 atoms): 384 to 1,744 s each on 16 vCPUs (AMD EPYC, Intel Xeon)."]}